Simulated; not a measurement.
{"formula": "TbCuSb2", "space_group": "P4/nmm", "property": "Mössbauer parameters", "of": {"nucleus": "121Sb"}, "method": {"name": "r²SCAN", "program": "our DFT code", "known_error": "In our tests its isomer shifts missed 16 measured ones by 0.5 mm/s on average, and its quadrupole couplings missed 83 measured ones of various elements, three of them Sb's, by 10% in the median."}, "notes": ["The parameters are for atoms at rest. Velocities are for the γ ray of 37.13 keV. The coupling is eQVzz, for the ground level's tabulated quadrupole moment Q of −543 mb (Stone, IAEA, INDC(NDS)-0833, 2021). A site's number counts its element's sites in the structure's order.", "The isomer shift is against InSb, from the density at the nucleus by a straight line that is fitted to the measured shifts of 16 sites. In our tests that line put InSb itself at +0.47 mm/s, and not at zero. How well it ranks similar crystals hasn't been tested. Any hyperfine field from the 4f moments of Tb is left out.", "Spin–orbit coupling is left out, which can move the gradients at and beside Sb. In our tests it moved some heavy elements' by next to nothing, and Bi's in Bi₂Se₃ by over half.", "The remaining notes are on the crystal's structure and ground state.", "Tb is calculated as trivalent, with its 4f electrons held in the core, so their moment and levels are left out. Its PAW file is pslibrary's, regenerated with an added f projector that was set by agreement with VASP.", "The ground state's values with spin–orbit coupling are our DFT code's without it, plus the changes that VASP finds in r²SCAN, since our DFT code can't add it with our PAW files that hold 4f electrons in the core."], "values": {"sites": {"Sb1": {"isomer_shift_mm_per_s": -1.1, "quadrupole_coupling_mm_per_s": 15.08, "Vzz_1e21_V_per_m2": -34.4, "asymmetry": 0, "Vzz_axis": "along c"}, "Sb2": {"isomer_shift_mm_per_s": 1.51, "quadrupole_coupling_mm_per_s": -2.05, "Vzz_1e21_V_per_m2": 4.68, "asymmetry": 0, "Vzz_axis": "along c"}}, "mean_isomer_shift_mm_per_s": 0.2}, "structure": {"origin_choice": 2, "cell": {"a": 4.26, "c": 10.07}, "sites": [["Tb", "2c", 0.25, 0.25, 0.2516], ["Cu", "2a", 0.75, 0.25, 0], ["Sb", "2b", 0.75, 0.25, 0.5], ["Sb", "2c", 0.25, 0.25, 0.8427]], "relaxed_in": "r²SCAN", "starting_structure": "a calculated one from the Materials Project"}, "ground_state": {"method": "r²SCAN", "program": "our DFT code", "energy_above_hull_meV_per_atom": 0, "magnetic_order_without_4f_moments": "none"}, "notes_on_the_results": {"notes": ["By Löwdin's projections, Sb1's valence shell holds 1.65 s and 3.40 p electrons, of which the p orbital along the axis of Vzz holds 1.39 electrons, and the two across it 1.01 each on average; Sb2's valence shell holds 1.57 s and 3.98 p electrons, of which the p orbital along the axis of Vzz holds 1.33 electrons, and the two across it 1.33 each on average. These counts move charge from anions to cations, so they compare only between sites with like neighbours, and to about 0.03 electron. In our tests such counts followed large changes of a gradient, but not always those of about 10%. In a few test crystals an s electron was worth about −19 mm/s of shift, and a p electron +1."]}, "run_times": {"this_property": ["Our DFT code, r²SCAN single point with electric field gradients (8 atoms, 2,250 k-points): 13 s on 16 vCPUs (AMD EPYC).", "Our DFT code, r²SCAN single point with electric field gradients (8 atoms, 1,024 k-points): 19 s on 4 vCPUs (AMD EPYC).", "Our DFT code, r²SCAN single point (8 atoms, 486 k-points): 19 s on 4 vCPUs (AMD EPYC).", "Together these used 6.0 vCPU-minutes."]}}